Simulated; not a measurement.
{"step": "BH2Cl* → BHCl* + H*", "face": "Cu(111)", "about": "Part of a network of reactions for the thermal atomic layer deposition of Cu on itself. The slab was cut from the crystal at rev-vdW-DF2's lattice (a = 3.608 Å), and is 6.2 Å thick, with its lowest 50% of atoms held. In rev-vdW-DF2's tests of this slab with Cl, CO and an adatom, a finer k-mesh than the energies' moved an energy of adsorption by up to 0.02 eV (1.4%), a wider cell (where the site was the same) by 0.03 eV (2.2%), and more held layers by 0.04 eV (3.0%), where the percentages are of those energies' mean size.", "method": "Plane-wave PAW DFT in our DFT code. rev-vdW-DF2 made the structures and vibrations, from starts that learned potentials proposed, and r²SCAN+rVV10, optB88-vdW and RPBE are single points on those structures. optB88-vdW is close kin to rev-vdW-DF2, so their agreement shows little, and RPBE has no dispersion, so it binds large fragments too weakly. A star marks what is adsorbed. Each fragment is alone in its cell on a clean face, where a film that grows is crowded and rough. Energies are electronic, with no zero-point energy unless they say so. The slab is Cu64, with its lowest 32 atoms held, in a cell of 0.90 nm² by 22.5 Å, with a dipole correction. Its k-mesh is 2×2 shifted for structures and 4×4 shifted for energies, which are extrapolated from a Gaussian smearing of 0.2 eV. Each energy had a search for lower electronic states. rev-vdW-DF2's also tested for a magnet, and the other methods have spin only where it found one. Wavenumbers are with the slab held still, so by the reduced mass the stretch of a bond to one of its atoms is too low, by up to about half where that atom is much the lighter. Reactants and products are each at their lowest found, and apart, from runs that aren't among those timed here. Free molecules and solids were relaxed in rev-vdW-DF2 too, in cells and meshes of their own, and each method has one cutoff for them and the slab. Atoms count as bonded within 1.22 times the sum of their covalent radii plus 0.1 Å, and hollows of different stacking aren't told apart.", "search": "The learned potential PET-MAD began 18 scans and 40 guesses with the bonds half made, and refined the lowest, which it also tried at 24 other places. Another learned potential climbed from 32 copies of the lowest tops. DFT tried 2 of the lowest paths, and a lower one may exist. Moves between sites and conformers are taken to be faster than the step. One calculator jumped between all these structures, which is the likely cause of any warning on its trajectory's energy.", "known_errors": ["Against 15 barriers of small molecules on Ru, Rh, Ir and NiAl, derived from measurements (three are those of functionals that match molecular beams, one of them RPBE), the mean absolute error was 0.41 eV (46% of the mean size) in rev-vdW-DF2, 0.50 (55%) in r²SCAN+rVV10, 0.35 (39%) in optB88-vdW and 0.16 (18%) in RPBE. On average rev-vdW-DF2 put the 7 from the gas 0.56 eV (77%) too low, the 5 splittings on the surface 0.29 eV (31%) too low and the 3 recombinations 0.28 eV (22%) too high. In rev-vdW-DF2, 29 differences between them of over 0.2 eV (0.87 on average) were 58% off, and 86% had the right sign. So rev-vdW-DF2 missed our pass mark (0.2 eV and 25%, with differences under 50% off and 85% right in sign). RPBE met it. Trends between faces are barely tested. No measured case had a halogen, a precursor or a large ligand, or was on Mo or a silicide.", "A random 162 steps were searched again on PET-MAD alone, about three times as hard and from another seed. In rev-vdW-DF2 its top was over 0.1 eV lower (about 14% of a typical barrier) in 24, and that much higher in 11. Only 10 of the lower ones were converged saddles that lead to the products, and those were at most 0.5 eV lower.", "As a test of the program alone, VASP made r²SCAN+rVV10 single points on the same structures for 1099 steps of smaller fragments without spin. Its barriers differed from our DFT code's by a mean 0.004 eV (0.6% of their mean size), and by at most 0.03."], "outcome": "The top is a saddle that was converged on DFT's forces, with a negative curvature along its mode. DFT relaxations from its two sides gave the structures before and after it. Those could stop at 0.05 eV/Å, so either may be a shelf and no true minimum.", "top_above_the_reactants_eV": {"rev-vdW-DF2": 0.56, "r²SCAN+rVV10": 0.6, "optB88-vdW": 0.6, "RPBE": 0.46, "range": "0.14 eV, 25% of their mean size (0.04 eV without RPBE)"}, "top_above_the_free_molecule_eV": {"rev-vdW-DF2": -0.45, "r²SCAN+rVV10": -0.79, "optB88-vdW": -0.31, "RPBE": 0.21, "range": "1.00 eV, 227% of their mean size (0.48 eV without RPBE)", "signs": "differ, but only by RPBE's"}, "reaction_energy_eV": {"rev-vdW-DF2": 0.31, "r²SCAN+rVV10": 0.3, "optB88-vdW": 0.35, "RPBE": 0.2, "range": "0.15 eV, 52% of their mean size (0.05 eV without RPBE)", "signs": "agree"}, "rates": {"about": "By transition-state theory, at kT/h over the highest in free energy of the top and the two sides, with no tunnelling, diffusion or count of equivalent paths. Where two fragments meet, a constant is per site, and is to be multiplied by both coverages. The adsorbate's atoms vibrate harmonically on a rigid slab, with imaginary modes and those under 50 cm⁻¹ raised to that, which understates the entropy of what is loosely bound.", "°C": [200, 300, 400], "forward": {"rev-vdW-DF2_zero_point_change_to_the_top_eV": -0.11, "rev-vdW-DF2_prefactor_over_the_top_at_300_°C_per_s": "1.3e+13", "log10_rate_constant_per_s": {"rev-vdW-DF2": [8.2, 9.1, 9.7], "r²SCAN+rVV10": [7.8, 8.8, 9.5], "optB88-vdW": [7.8, 8.7, 9.4], "RPBE": [9.3, 10.0, 10.5], "range": [1.5, 1.3, 1.1], "range_without_RPBE": [0.4, 0.4, 0.3]}}, "backward": {"rev-vdW-DF2_zero_point_change_to_the_top_eV": -0.03, "rev-vdW-DF2_prefactor_over_the_top_at_300_°C_per_s": "8.5e+12", "log10_rate_constant_per_s": {"rev-vdW-DF2": [10.5, 11.0, 11.3], "r²SCAN+rVV10": [10.0, 10.6, 11.0], "optB88-vdW": [10.5, 11.0, 11.3], "RPBE": [10.5, 10.9, 11.3], "range": [0.5, 0.4, 0.3], "range_without_RPBE": [0.5, 0.4, 0.3]}}, "from_the_gas": {"about": "Of an ideal gas that is trapped at every collision, and then either leaves or takes this step, on 15 sites a nm².", "collisions_per_site_and_s_at_10_Pa": [12000.0, 11000.0, 9700.0], "log10_chance_per_collision": {"rev-vdW-DF2": [0.0, 0.0, -0.1], "r²SCAN+rVV10": [0.0, 0.0, 0.0], "optB88-vdW": [-0.1, -0.4, -0.6], "RPBE": [-5.1, -4.7, -4.4], "range": [5.1, 4.7, 4.4], "range_without_RPBE": [0.1, 0.4, 0.6]}}}, "in_rev-vdW-DF2": {"apart": {"BH2Cl*": "B to 3 Cu; Cl to 1 Cu", "BHCl*": "B to 3 Cu; H to 1 Cu", "H*": "H to 3 Cu"}, "along_the_path": {"before": {"eV_against_the_top_on_the_structures_mesh": -0.58, "parting_B1–H2_Å": 1.25, "bonded": "B to 3 Cu; H to 1 Cu; Cl to 1 Cu"}, "top": {"eV_against_the_top_on_the_structures_mesh": 0.0, "parting_B1–H2_Å": 1.89, "bonded": "B to 3 Cu; H to 2 Cu; H to 1 Cu"}, "after": {"eV_against_the_top_on_the_structures_mesh": -0.2, "parting_B1–H2_Å": 2.81, "bonded": "B to 3 Cu; H to 3 Cu; H to 1 Cu"}}, "at_the_top": {"bonds_to_the_slab_Å": {"B1–Cu(s)": [2.07, 2.11, 2.22], "H2–Cu(s)": [1.62, 1.84], "H3–Cu(s)": [1.74]}, "own_bonds_Å": {"B1–H3": 1.27, "B1–Cl4": 1.78}, "bader_charge_e": -0.39, "bader_charges_e": {"B1": 0.98, "H2": -0.21, "H3": -0.5, "Cl4": -0.66}, "work_function_eV": {"clean": 5.02, "with_it": 5.11}, "d_band_centre_of_the_bonded_atoms_when_clean_eV": -2.44, "largest_move_of_a_slab_atom_Å": 0.13, "wavenumbers_cm-1": "629i 55 69 170 239 375 609 693 798 1220 1342 2005", "structure_Å": "B1 0.00 0.00 1.56; H2 0.91 1.62 1.17; H3 -1.11 0.57 1.78; Cl4 0.63 -0.66 3.08; Cu(s) 1.29 0.53 0.03; Cu(s) -1.38 0.53 0.06; Cu(s) -0.01 -1.64 0.06; Cu(s) 0.02 2.76 0.04"}}, "notes": ["No barrier was sought between the gas and its adsorbed state."], "run_times": ["a search for a fragment's poses with the learned potential PET-MAD (68 atoms): 100 s on 16 vCPUs (Intel Xeon).", "a search for a step's saddles with the learned potential PET-MAD (68 atoms): 481 s on 16 vCPUs (AMD EPYC).", "rev-vdW-DF2 search for a saddle and its ends in our DFT code, with the learned potential PET-MAD choosing the steps (68 atoms): 372 s on 16 vCPUs (AMD EPYC).", "rev-vdW-DF2 relaxation of a slab in our DFT code (64 atoms): 33 s on 16 vCPUs (AMD EPYC).", "rev-vdW-DF2 single point on a slab in our DFT code, with a search for lower electronic states, 3 runs (64 to 68 atoms): 61 to 509 s each on 16 vCPUs (AMD EPYC, Intel Xeon).", "r²SCAN+rVV10 single point on a slab in our DFT code, with a search for lower electronic states, 2 runs (64 to 68 atoms): 156 to 504 s each on 16 vCPUs (AMD EPYC, Intel Xeon).", "optB88-vdW single point on a slab in our DFT code, with a search for lower electronic states, 2 runs (64 to 68 atoms): 51 to 115 s each on 16 vCPUs (AMD EPYC, Intel Xeon).", "RPBE single point on a slab in our DFT code, with a search for lower electronic states, 2 runs (64 to 68 atoms): 42 to 110 s each on 16 vCPUs (AMD EPYC, Intel Xeon).", "searches for saddles and their ends with a learned potential, and not DFT (68 atoms): 19 s on one shared H100.", "rev-vdW-DF2 force constants of an adsorbate by finite differences in our DFT code (68 atoms): 261 s on 16 vCPUs (AMD EPYC)."]}